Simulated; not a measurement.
{"formula": "CsYHgSe3", "space_group": "Cmcm", "property": "the band gap in LAK, TASK, mTASK or HLE17, semilocal stand-ins for a hybrid", "method": {"name": "a meta-GGA made for gaps, starting from the crystal as relaxed in r²SCAN+rVV10", "program": "VASP 6.6.1", "settings": {"functional": "TASK"}, "run_in": "TASK", "in_general": "Each meta-GGA is self-consistent on the ground state's structure and magnetic order, without spin–orbit coupling. In our tests against measured gaps, mean errors for s–p semiconductors and wide-gap insulators were: TASK +0.1 and −0.5 eV, mTASK +0.4 and +0.5, LAK −0.2 and −2.4, HLE17 −0.3 and −1.7, and r²SCAN −0.6 and −2.5. All were low for oxides with empty d shells, and TASK averaged −0.7 in oxides and fluorides. VASP gives the levels, and our own scripts find the band edges. Any check in GPAW calls Libxc through a wrapper of our own for LAK and HLE17, and makes some of its PAW files afresh."}, "structure": {"cell": {"a": 4.237, "b": 15.836, "c": 11.044}, "sites": [["Cs", "4c", 0, 0.2563, 0.25], ["Y", "4a", 0, 0, 0], ["Hg", "4c", 0, 0.549, 0.25], ["Se", "4c", 0, 0.9401, 0.25], ["Se", "8f", 0, 0.3777, 0.5401]], "relaxed_in": "r²SCAN+rVV10", "starting_structure": "a measured one from the Crystallography Open Database"}, "values": {"band_gap_in_TASK_in_eV": 2.48, "excess_of_the_least_direct_gap_over_the_band_gap_in_TASK_in_eV": 0}, "notes_on_the_results": {"notes": ["Band gap in TASK, by VASP, on the structure that r²SCAN+rVV10 gave: 2.48 eV, direct, at Γ.", "Band gap in r²SCAN+rVV10 itself, by our DFT code in the ground state: 1.84 eV, direct, at Γ."]}, "run_times": {"this_calculation": ["VASP, TASK ground state and band-edge search (12 atoms, 24 k-points): 4.6 min on 16 vCPUs (Intel Xeon)."]}}